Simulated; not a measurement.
{"formula": "Pb3ZrTi2O9", "space_group": "Cm", "property": "point defect", "of": {"defect": "Ho on Pb's site", "site": ["Pb", "2a", 0, 0, 0]}, "method": {"name": "HSE06 supercell at one k-point, with the atoms held where r²SCAN left them after a search in PBEsol, and corrected for its size, with the 4f electrons of Ho held in the core, as many as Ho³⁺ has", "program": "VASP 6.6.1, with our DFT code for the band gap and the permittivities, and pydefect 0.10.1 for the correction", "known_error": "This sort of defect wasn't checked systematically, but donors' levels deeper than 0.1 eV were 0.3 eV from measured ones on average, and anion vacancies' 0.5 eV; any level at which the 4f shell of Ho gains or loses an electron is missing, and so is any charge that needs one."}, "notes": ["Charges from +1 to −1 were calculated, in a supercell of 90 atoms whose images lie 10.3 Å apart. There, at one mean-value k-point, away from Γ, VASP relaxed twelve defect structures with PBEsol, and then, with r²SCAN, the best at each charge that the defect held. A relaxation stops, often at its first step in the second functional, once it is predicted to gain under 4 meV more in the first or 8 meV in the second, and that gain is counted. One that runs out of steps may have up to 50 meV left. The size correction (after Kumagai and Oba) uses a static permittivity of 22 to 172 by axis. Of three sites it is on the one that is lowest at a charge of +1, by 0.10 and 0.37 eV in PBEsol. Its other charges were started only there, and on another site its levels may differ.", "Only the nearest neighbours are listed, so longer bonds may be left out.", "In such a compound of Pb and Ti, HSE06's gap may be too wide as well as too narrow, and the levels' depths err with it.", "The remaining notes are on the crystal's structure and ground state.", "The gap in r²SCAN is typically 20 to 30% too narrow, by our tests."], "caution": "Some of these results are doubtful; see the notes after them.", "values": {"host_band_gap_eV": 3.38, "stable_charges": null, "transition_levels": [{"charges": "+1/0", "above_valence_band_eV": null, "below_conduction_band_eV": null}]}, "structure": {"cell": {"a": 10.277, "b": 5.603, "c": 7.035, "beta": 85.87}, "sites": [["Pb", "2a", 0, 0, 0], ["Pb", "2a", 0.3346, 0, 0.3257], ["Pb", "2a", 0.6577, 0, 0.6918], ["Zr", "2a", 0.976, 0, 0.4957], ["Ti", "2a", 0.3055, 0, 0.8242], ["Ti", "2a", 0.6511, 0, 0.1651], ["O", "2a", 0.1192, 0, 0.6615], ["O", "2a", 0.4409, 0, -0.0332], ["O", "2a", 0.7878, 0, 0.3039], ["O", "4b", 0.0345, 0.2623, 0.297], ["O", "4b", 0.1962, 0.2527, -0.0254], ["O", "4b", 0.358, 0.2449, 0.6414]], "relaxed_in": "r²SCAN", "starting_structure": "a calculated one from the Materials Project"}, "ground_state": {"method": "r²SCAN", "program": "our DFT code", "energy_above_hull_meV_per_atom": 20, "magnetic_order": "none"}, "notes_on_the_results": {"notes": ["VASP then ran HSE06 on two of the defect's structures and on the perfect cell, with the atoms held. Those are the states that were stable in r²SCAN or might become so, and the hybrid hasn't tested any other charge. The valence-band top is the perfect cell's highest level, moved by r²SCAN's step from its k-point to the true top, and the gap of 3.4 eV is HSE06's by our DFT code. These values leave out spin–orbit coupling, which narrows the ground state's gap by 0.03 eV.", "The study in r²SCAN has these doubts. An electron traps itself beside it by 0.24 eV, and in the perfect crystal by 0.20 eV, so the defect hardly binds it, and the energy and levels at a charge of 0 aren't counted. The hybrid ran only on its structures, so a level beside a charge of 0 isn't settled here either.", "As the Fermi level rises through the gap, the defect's charge seems to go from +1 to 0. (+1/0) isn't settled, and came out 3.10 eV above the valence-band top and 0.28 eV below the conduction-band bottom. No negative state was found to be stable in the gap (but no starting structure put a second electron into the first one's distortion).", "Counting from the valence-band top, the study from r²SCAN's energies, in the same gap, has (+1/0) at 3.14 eV. That study's energy at a charge of 0 isn't plain r²SCAN's, whose self-interaction tends to spread a carrier. The trapped electron's energy is taken from its orbital, as calculated in the same structure without that carrier. Not all of that study's levels are settled.", "At a charge of +1, it has 8 O at 2.34 to 2.54 Å, where Pb had 8 O at 2.46 to 2.94 Å. At a charge of 0, with one unpaired electron and 65% of the atoms' spin on one Ti, it has 8 O at 2.34 to 2.52 Å, where Pb had 8 O at 2.46 to 2.94 Å.", "At a charge of 0, HSE06 leaves a force of 0.9 eV/Å, net of any in the perfect cell, on an atom, so that state might gain up to some tenths of an eV by relaxing.", "The 4f electrons of Ho are held in the core, so any band edge, level or trapping that they would bring is left out. At a charge of −1 the extra electrons spread widely from each of the search's usual starting structures that settled in PBEsol, whose conduction band lies too low. So four distorted starting structures were relaxed again at a k-point where that band lies 0.19 eV higher. None gave a settled structure with those electrons localised in the gap. A DX centre isn't ruled out."]}, "run_times": {"this_property": ["Our DFT code, r²SCAN single point (15 atoms, 48 k-points): 14 s on 4 vCPUs (Intel Xeon).", "Our DFT code, HSE06 single point with band energies (15 atoms, 48 k-points, bands at 4 k-points): 63 s on 16 vCPUs (AMD EPYC).", "Our DFT code, r²SCAN single point with band energies (15 atoms, 90 k-points, bands at 4 k-points): 22 s on 4 vCPUs (Intel Xeon).", "Our DFT code, r²SCAN DFPT Γ-point phonons, permittivity and Born charges with their ground state (15 atoms, 48 k-points, further k-points of its own for the field's response): 40 s on 16 vCPUs (AMD EPYC).", "Our DFT code, r²SCAN DFPT Γ-point phonons with their ground state (15 atoms, 240 k-points): 98 s on 16 vCPUs (AMD EPYC).", "pydefect, finite-size charge corrections, 19 runs: 2 to 5 s each on 4 vCPUs, summing to 60 s.", "Its runs, timed or not, include those on the perfect crystal, and the semilocal search for the defect's structures."]}}